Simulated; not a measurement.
{"material": "amorphous Si₉₁Ba₉ oxide", "family": "silicate glasses and oxynitrides", "design": {"base": "Si", "second": "Ba", "second_percent": 9, "third": null, "third_percent": 0, "fourth": null, "fourth_percent": 0, "nitrogen": 0}, "nominal_atomic_percent": {"Ba": 3.09, "O": 65.64, "Si": 31.27}, "method": "The learned potential PET-MAD-S 1.6 cooled 6 melts of about 99 atoms (starting temperature 4200 to 4500 K) at 93 to 99 K/ps, with its pressure corrected to DFT's, to 45% of their starting temperature, and then to 300 K in a few ps. r²SCAN+rVV10 then relaxed each glass's atoms and volume at 0 K. Springs kept the hot anions from pairing. So fast a quench leaves more disorder than a real glass has, and the composition may really crystallise or unmix. VASP then calculated the cells in r²SCAN+rVV10 at one k-point, without spin. A cell counts as relaxed if no force is over 0.15 eV/Å. A learned potential proposes how the ions follow a strain or a field, and directions in which it slides are pinned. That can leave one cell's modulus a fifth too high. The moduli are Voigt's averages, an upper bound. Neighbours are counted within 1.32 times the cation's usual distance to its three nearest anions, and their means are over the cations. The mean bond length averages each kind of bond's median. The formation energy is from the elements' crystals and molecules, whose runs had their own cutoff and k-meshes, with no correction. The electrons' responses are plain r²SCAN's. The spectrum is of independent electrons on a finer mesh, with the empty bands raised by HSE06's shift. Tauc's line is fitted where α is 30,000 to 200,000 per cm, and no gap is given where it ends well below the cells' lowest transitions. The index is at 633 nm, from ε∞ in a finite field, with that spectrum's dispersion.", "check_against_measurements": {"summary": "Against measurements on dense films and bulk glasses of oxides and oxynitrides, this method's mean error, and its root-mean-square error in a change, were: density 1% low and 5% (45 cases); Young's modulus 18% low and 21% (29 cases); index 1% high and 3% (34 cases); dielectric constant κ 3% low and 37% (76 cases); Tauc gap 13% low and 23% (31 cases, and 1 with no value). Over amorphous materials of all sorts, they were 1% high and 2% for 50 bond lengths, and 1% high and 13% for 53 coordination numbers. No formation energy or thermal conductivity was compared.", "properties": {"density": {"bar": "met", "least_change_taken_as_resolved": "12%"}, "Young's modulus": {"bar": "missed, with an error in a change of 21% (23% among films), against a bar of 11% and 64% for predicting no change", "least_change_taken_as_resolved": "26%"}, "refractive index": {"bar": "missed, with an error in a change of 4.1% among films, against a bar of 3.5% and 19% for predicting no change", "least_change_taken_as_resolved": "7%"}, "dielectric constant κ": {"bar": "missed, with an error in a change of 37% (45% among films), against a bar of 15% and 90% for predicting no change", "least_change_taken_as_resolved": "57%"}, "Tauc gap": {"bar": "missed, with an error in a change of 23%, against a bar of 9% and 39% for predicting no change", "least_change_taken_as_resolved": "26%"}, "mean bond length": {"bar": "missed, with an error in a change of 2.7% among films, against a bar of 2% and 22% for predicting no change", "least_change_taken_as_resolved": "4%"}, "mean coordination number": {"bar": "missed, with an error in a change of 13% (15% among films), against a bar of 10% and 69% for predicting no change", "least_change_taken_as_resolved": "17%"}}}, "density_g_per_cm3": {"mean": 2.62, "standard_error": 0.034, "cells": 6}, "youngs_modulus_gpa": {"mean": 61.436, "standard_error": 2.939, "cells": 6}, "refractive_index": {"mean": 1.505, "standard_error": 0.008, "cells": 4}, "static_dielectric_constant": {"mean": 4.894, "standard_error": 0.102, "cells": 4}, "tauc_gap_ev": {"mean": 6.701, "standard_error": 0.141, "cells": 4}, "mean_coordination": {"mean": 4.25, "standard_error": 0.045, "cells": 6}, "mean_bond_length_angstrom": {"mean": 1.797, "standard_error": 0.016, "cells": 6}, "formation_energy_ev_per_atom": {"mean": -3.0, "standard_error": 0.009, "cells": 6}, "reuss_lower_bound_on_youngs_modulus_gpa": 54.267, "neighbours": {"Ba": {"O": {"number": 6.611, "median_distance_angstrom": 2.894}}, "O": {"Ba": {"number": 0.305, "median_distance_angstrom": 2.894}, "Si": {"number": 1.918, "median_distance_angstrom": 1.623}}, "Si": {"O": {"number": 4.022, "median_distance_angstrom": 1.623}}}, "spectrum": {"note": "Near and below the gap it includes the defect states that so fast a quench leaves.", "photon_energy_ev": [5.7, 6.2, 6.7, 7.2, 7.7, 8.2, 8.7, 9.2, 9.7], "epsilon_2": [0.003, 0.012, 0.035, 0.063, 0.13, 0.304, 0.465, 0.654, 0.997]}, "notes_on_the_results": {"remarks": ["HSE06's highest filled and lowest empty levels at Γ, which may be a defect's, lie 5.50, 5.40, 5.81, 5.43 eV apart in the cells. It puts the six levels on each side of the gap 1.06 eV further apart, on average, than r²SCAN does.", "Tauc's line is fitted to the cells' mean r²SCAN spectrum of independent electrons, raised by that much, where α is 30,000 to 200,000 cm⁻¹. α first reaches 10,000 cm⁻¹ at 7.05 eV and 100,000 cm⁻¹ at 8.60 eV.", "The cells' own indices are 1.526, 1.504, 1.505, 1.485, and those cells' mean density is 2.593 g/cm³."]}, "run_times": ["melt and quench on the learned potential PET-MAD-S 1.6 (with VASP's single points, to correct its pressure), 6 runs (99 atoms): 3,433 to 7,487 s each on 4 vCPUs (AMD EPYC, Intel Xeon).", "r²SCAN+rVV10 relaxation in VASP, 6 runs (99 atoms): 380 to 1,256 s each on 16 vCPUs (AMD EPYC).", "r²SCAN response to a field in VASP, 4 runs (99 atoms): 1,263 to 2,003 s each on 16 vCPUs (AMD EPYC).", "r²SCAN+rVV10 force constants in VASP, 4 runs (99 atoms): 427 to 953 s each on 16 vCPUs (AMD EPYC).", "r²SCAN+rVV10 elastic constants in VASP, 6 runs (99 atoms): 826 to 1,284 s each on 16 vCPUs (AMD EPYC).", "HSE06 levels in VASP, 4 runs (99 atoms): 174 to 250 s each on 16 vCPUs (AMD EPYC, Intel Xeon).", "r²SCAN optical spectrum in VASP, 4 runs (99 atoms): 462 to 552 s each on 16 vCPUs (AMD EPYC, Intel Xeon)."]}